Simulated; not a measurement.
{"formula": "PdPtZn2", "space_group": "Fm-3m", "property": "plasma frequency and Fermi velocity", "method": {"name": "r²SCAN", "program": "The DFT code and BoltzTraP2 26.3.1", "known_error": "In our tests on 28 metals, its plasma frequencies missed the measured ones by 13% in the median and were mostly too high, most of all in the magnets Fe and FeSn, at 1.7 and 2.6 times the measured."}, "notes": ["BoltzTraP2 interpolated the bands from 120 irreducible k-points. The sums over the Fermi surface are at 300 K, without spin–orbit coupling. The plasma frequency is Drude's, unscreened. All electrons are taken to have one mean free path λ, which isn't calculated. Correlations that make electrons heavier are left out."], "caution": "The crystal's structure or ground state is in some doubt; see the notes after the results.", "values": {"plasma_frequency_eV": 7.17, "rms_fermi_velocity_1e5_m_per_s": 8.89, "resistivity_times_mean_free_path_1e-16_ohm_m2": 9.32}, "structure": {"cell": {"a": 6.076}, "sites": [["Pd", "4a", 0, 0, 0], ["Pt", "4b", 0.5, 0.5, 0.5], ["Zn", "8c", 0.25, 0.25, 0.25]], "relaxed_in": "r²SCAN", "starting_structure": "a calculated one from the Alexandria database"}, "ground_state": {"method": "r²SCAN", "program": "dft", "energy_above_hull_meV_per_atom": 20, "magnetic_order": "none"}, "notes_on_the_results": {"notes": ["On their own k-mesh, these sums have 0.35 states per eV and atom at the Fermi level.", "The remaining notes are on the crystal's structure and ground state.", "The crystal lies 20 meV per atom above another structure of this formula, one from our own calculations in space group I4/mmm."]}, "run_times": {"this_property": ["r²SCAN single point with band energies, 3 runs (4 atoms, 9×9×9 k-mesh): from 9 s (bands at 56 k-points) to 12 s (bands at 320 k-points) on 4 vCPUs (Intel Xeon), summing to 32 s.", "BoltzTraP2, band interpolation and Boltzmann transport, 2 runs (4 atoms, 3 bands): 18 s (56 irreducible k-points) and 18 s (120 irreducible k-points) on 4 vCPUs (AMD EPYC).", "Together these used 4.5 vCPU-minutes."]}}